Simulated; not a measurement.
{"material": "amorphous Al₅₁Y₂₅Hf₂₄ oxide", "family": "amorphous high-κ oxides", "design": {"base": "Al", "second": "Y", "second_percent": 25, "third": "Hf", "third_percent": 24, "fourth": null, "fourth_percent": 0, "nitrogen": 0}, "nominal_atomic_percent": {"Al": 19.47, "Hf": 9.16, "O": 61.83, "Y": 9.54}, "method": "One cell of this glass, which learned potentials quenched from the melt and DFT then relaxed. One cell's values scatter about the glass's. Springs kept the hot anions from pairing. So fast a quench leaves more disorder than a real glass has, and the composition may really crystallise or unmix. VASP then calculated the cells in r²SCAN+rVV10 at one k-point, without spin. A cell counts as relaxed if no force is over 0.15 eV/Å. A learned potential proposes how the ions follow a strain or a field, and directions in which it slides are pinned. That can leave one cell's modulus a fifth too high. The moduli are Voigt's averages, an upper bound. Neighbours are counted within 1.32 times the cation's usual distance to its three nearest anions, and their means are over the cations. The mean bond length averages each kind of bond's median. The formation energy is from the elements' crystals and molecules, whose runs had their own cutoff and k-meshes, with no correction. The electrons' responses are plain r²SCAN's. The spectrum is of independent electrons on a finer mesh, with the empty bands raised by HSE06's shift. Tauc's line is fitted where α is 30,000 to 200,000 per cm, and no gap is given where it ends well below the cells' lowest transitions. The index is at 633 nm, from ε∞ in a finite field, with that spectrum's dispersion.", "check_against_measurements": {"summary": "Against measurements on dense films and bulk glasses of oxides and oxynitrides, this method's mean error, and its root-mean-square error in a change, were: density 1% low and 5% (45 cases); Young's modulus 18% low and 21% (29 cases); index 1% high and 3% (34 cases); dielectric constant κ 3% low and 37% (76 cases); Tauc gap 13% low and 23% (31 cases, and 1 with no value). Over amorphous materials of all sorts, they were 1% high and 2% for 50 bond lengths, and 1% high and 13% for 53 coordination numbers. No formation energy or thermal conductivity was compared.", "properties": {"density": {"bar": "met", "least_change_taken_as_resolved": "12%"}, "Young's modulus": {"bar": "missed, with an error in a change of 21% (23% among films), against a bar of 11% and 64% for predicting no change", "least_change_taken_as_resolved": "26%"}, "refractive index": {"bar": "missed, with an error in a change of 4.1% among films, against a bar of 3.5% and 19% for predicting no change", "least_change_taken_as_resolved": "7%"}, "dielectric constant κ": {"bar": "missed, with an error in a change of 37% (45% among films), against a bar of 15% and 90% for predicting no change", "least_change_taken_as_resolved": "57%"}, "Tauc gap": {"bar": "missed, with an error in a change of 23%, against a bar of 9% and 39% for predicting no change", "least_change_taken_as_resolved": "26%"}, "mean bond length": {"bar": "missed, with an error in a change of 2.7% among films, against a bar of 2% and 22% for predicting no change", "least_change_taken_as_resolved": "4%"}, "mean coordination number": {"bar": "missed, with an error in a change of 13% (15% among films), against a bar of 10% and 69% for predicting no change", "least_change_taken_as_resolved": "17%"}}}, "atoms_in_the_cell": {"Al": 20, "Hf": 9, "O": 63, "Y": 10}, "density_g_per_cm3": 5.701, "youngs_modulus_gpa": 156.915, "mean_coordination": 5.821, "mean_bond_length_angstrom": 2.08, "formation_energy_ev_per_atom": -3.543, "static_dielectric_constant": 16.492, "refractive_index": 1.901, "tauc_gap_ev": 5.804, "bulk_modulus_gpa": 134.062, "shear_modulus_gpa": 60.124, "electronic_dielectric_constant": 3.533, "hse06_gap_between_levels_at_gamma_ev": 5.544, "failures": [], "structure_from_the_learned_potential": {"cubic_cell_side_angstrom": 10.577, "positions_angstrom": {"Al": [[7.064, 6.276, 0.293], [3.782, 7.239, 9.088], [9.181, 6.915, 8.692], [7.422, 1.1, 5.366], [3.015, 6.384, 1.172], [5.617, 9.97, 4.274], [3.247, 4.734, 7.218], [3.368, 1.04, 8.811], [5.145, 4.998, 2.588], [7.458, 1.116, 0.666], [2.226, 1.195, 3.214], [1.176, 2.621, 8.749], [0.484, 8.101, 0.749], [4.886, 9.026, 7.129], [5.692, 3.51, 7.134], [7.879, 3.864, 2.14], [9.475, 3.485, 4.769], [10.523, 2.83, 1.233], [6.132, 6.437, 7.738], [6.897, 8.78, 9.46]], "Hf": [[0.976, 5.449, 9.837], [4.59, 3.747, 10.377], [7.494, 5.835, 5.063], [8.629, 9.009, 6.546], [6.658, 0.936, 8.259], [1.848, 0.1, 0.63], [5.101, 1.989, 2.58], [1.44, 8.55, 7.617], [9.832, 6.067, 2.599]], "O": [[6.386, 10.388, 10.053], [10.126, 6.961, 10.205], [1.715, 0.32, 4.62], [7.653, 7.193, 6.58], [1.05, 1.601, 1.983], [8.658, 4.527, 3.615], [5.877, 2.267, 0.682], [10.193, 7.49, 7.186], [3.536, 6.006, 2.803], [0.318, 3.59, 10.235], [0.295, 4.228, 2.283], [6.515, 4.967, 6.78], [9.98, 5.299, 8.403], [7.288, 9.883, 4.838], [4.405, 9.686, 5.537], [8.98, 4.59, 6.06], [6.522, 9.528, 7.605], [5.099, 7.346, 6.526], [6.458, 0.314, 2.159], [8.255, 5.361, 1.249], [1.978, 6.823, 8.616], [0.613, 3.372, 5.072], [3.496, 10.528, 10.171], [0.841, 1.248, 9.939], [8.775, 10.426, 0.844], [8.546, 8.65, 8.797], [6.345, 3.606, 2.931], [5.615, 5.421, 0.856], [1.254, 6.528, 1.231], [3.697, 7.697, 0.27], [8.067, 1.7, 9.515], [6.987, 8.036, 0.636], [5.589, 7.662, 9.017], [5.195, 8.69, 3.163], [5.949, 3.183, 8.837], [6.832, 2.288, 6.612], [7.542, 6.04, 9.125], [3.428, 8.809, 8.114], [8.862, 1.868, 4.721], [2.717, 5.449, 5.677], [5.654, 1.209, 4.501], [1.609, 9.166, 1.942], [2.933, 5.095, 10.556], [0.862, 9.254, 10.028], [3.156, 2.594, 9.6], [3.23, 2.441, 3.943], [4.397, 5.561, 8.36], [5.726, 5.825, 4.092], [9.777, 9.555, 4.966], [8.724, 2.513, 1.43], [2.103, 1.323, 7.554], [1.997, 8.143, 5.767], [0.039, 9.965, 7.447], [4.043, 3.643, 1.878], [3.54, 0.541, 2.166], [4.701, 0.76, 7.738], [8.321, 7.083, 3.734], [4.087, 3.322, 6.6], [1.733, 4.256, 8.02], [8.338, 0.448, 6.984], [10.207, 2.393, 7.805], [0.523, 6.281, 4.136], [9.922, 8.072, 2.118]], "Y": [[2.064, 4.373, 3.675], [0.048, 1.063, 6.052], [8.016, 9.104, 2.512], [9.689, 0.108, 9.344], [3.578, 1.277, 5.839], [8.526, 3.706, 8.243], [4.887, 9.453, 1.061], [0.493, 5.524, 6.41], [4.022, 7.259, 4.727], [0.826, 8.7, 3.995]]}}, "structure_relaxed_by_dft": {"cubic_cell_side_angstrom": 10.56, "positions_angstrom": {"Al": [[7.048, 6.276, 0.29], [3.779, 7.22, 9.072], [9.162, 6.904, 8.666], [7.409, 1.1, 5.35], [3.005, 6.369, 1.173], [5.603, 9.957, 4.26], [3.237, 4.723, 7.22], [3.355, 1.017, 8.784], [5.131, 4.994, 2.584], [7.446, 1.126, 0.663], [2.214, 1.201, 3.201], [1.189, 2.611, 8.733], [0.481, 8.084, 0.742], [4.873, 9.043, 7.119], [5.68, 3.502, 7.113], [7.849, 3.869, 2.145], [9.465, 3.485, 4.752], [10.492, 2.828, 1.248], [6.14, 6.439, 7.723], [6.892, 8.774, 9.442]], "Hf": [[0.966, 5.433, 9.829], [4.58, 3.75, 10.341], [7.486, 5.821, 5.058], [8.608, 8.997, 6.536], [6.652, 0.945, 8.245], [1.863, 0.089, 0.63], [5.086, 1.984, 2.568], [1.431, 8.535, 7.629], [9.814, 6.07, 2.594]], "O": [[6.394, 10.383, 10.038], [10.105, 6.946, 10.187], [1.709, 0.319, 4.605], [7.648, 7.168, 6.605], [1.039, 1.592, 1.966], [8.631, 4.532, 3.616], [5.872, 2.27, 0.677], [10.177, 7.477, 7.174], [3.533, 6.001, 2.8], [0.314, 3.56, 10.224], [0.281, 4.222, 2.291], [6.495, 4.962, 6.762], [9.97, 5.29, 8.387], [7.265, 9.867, 4.847], [4.392, 9.674, 5.519], [8.965, 4.577, 6.051], [6.519, 9.503, 7.601], [5.086, 7.348, 6.531], [6.45, 0.321, 2.156], [8.234, 5.366, 1.258], [1.983, 6.79, 8.591], [0.617, 3.368, 5.069], [3.518, 10.512, 10.159], [0.889, 1.216, 9.885], [8.779, 10.424, 0.844], [8.539, 8.641, 8.785], [6.321, 3.601, 2.939], [5.606, 5.41, 0.85], [1.242, 6.504, 1.23], [3.679, 7.68, 0.266], [8.058, 1.71, 9.505], [6.981, 8.033, 0.638], [5.585, 7.643, 9.019], [5.179, 8.675, 3.154], [5.941, 3.158, 8.812], [6.81, 2.284, 6.584], [7.532, 6.021, 9.112], [3.42, 8.799, 8.11], [8.847, 1.872, 4.706], [2.72, 5.441, 5.678], [5.642, 1.212, 4.483], [1.607, 9.13, 1.928], [2.922, 5.081, 10.541], [0.878, 9.217, 9.991], [3.157, 2.586, 9.553], [3.22, 2.445, 3.925], [4.396, 5.53, 8.369], [5.722, 5.815, 4.084], [9.748, 9.557, 4.943], [8.697, 2.518, 1.441], [2.098, 1.305, 7.519], [1.991, 8.135, 5.769], [0.021, 9.941, 7.421], [4.029, 3.64, 1.864], [3.523, 0.539, 2.158], [4.693, 0.721, 7.717], [8.316, 7.096, 3.76], [4.071, 3.308, 6.599], [1.725, 4.239, 8.014], [8.32, 0.457, 6.977], [10.192, 2.376, 7.802], [0.52, 6.267, 4.136], [9.902, 8.063, 2.109]], "Y": [[2.062, 4.379, 3.675], [0.05, 1.063, 6.035], [8.023, 9.113, 2.528], [9.682, 0.12, 9.319], [3.57, 1.274, 5.813], [8.517, 3.703, 8.232], [4.898, 9.412, 1.055], [0.495, 5.515, 6.396], [4.002, 7.255, 4.735], [0.823, 8.691, 3.999]]}}, "run_times": ["melt and quench on the learned potential PET-MAD-S 1.6 (with VASP's single points, to correct its pressure), 6 runs (97 to 102 atoms): 7,751 to 8,494 s each on 4 vCPUs (AMD EPYC).", "r²SCAN+rVV10 relaxation in VASP, 6 runs (97 to 102 atoms): 238 to 437 s each on 16 vCPUs (AMD EPYC, Intel Xeon).", "r²SCAN response to a field in VASP, 4 runs (97 to 102 atoms): 790 to 5,151 s each on 16 vCPUs (AMD EPYC, Intel Xeon).", "r²SCAN+rVV10 force constants in VASP, 4 runs (97 to 102 atoms): 524 to 839 s each on 16 vCPUs (AMD EPYC, Intel Xeon).", "r²SCAN+rVV10 elastic constants in VASP, 6 runs (97 to 102 atoms): 903 to 4,817 s each on 16 vCPUs (AMD EPYC, Intel Xeon).", "HSE06 levels in VASP, 4 runs (97 to 102 atoms): 187 to 533 s each on 16 vCPUs (AMD EPYC, Intel Xeon).", "r²SCAN optical spectrum in VASP, 4 runs (97 to 102 atoms): 656 to 1,270 s each on 16 vCPUs (AMD EPYC, Intel Xeon)."]}